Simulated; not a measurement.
{"series": "A molecule breaks one of a surface atom's bonds (the etchant: Cl₂; the proton's relay: none; the surface: α-cristobalite SiO₂(101) with 4.9 NH₂ per nm²; the site: 1; the atom's end groups at first: F; the kind of bond: one to the solid; the earlier steps' gas: HF)", "what_changes": "the number of earlier steps on that atom", "about": "These values are gathered from the members' own records, and the series may have further members that aren't given here. A pair of members is compared in the methods that have both. The methods disagree on it if two put it in opposite orders, each by more than any stated margin, and it's otherwise too close to tell if one is within that margin. Signs are counted likewise. A percentage is null where the mean size is within the margin. Agreement between methods doesn't show that they're right.", "quantities": [{"quantity": "the barrier from the lowest earlier minimum on the surface to the saddle, in eV", "methods_and_checks": ["Plane-wave PAW DFT on slabs in VASP 6.6.1, with no zero-point terms. A learned potential proposed the structures, r²SCAN+rVV10 converged them, and any other method is a single point on those. Where 17 saddles from the same search were set against experiments, mostly for small molecules on silicon and metals, r²SCAN+rVV10's energy from the gas was off by 0.38 eV on average (70% of their mean size), and too low in 16. Against seven measured activation energies of eliminations from silanes, halodisilanes and germanes in the gas, r²SCAN+rVV10 with zero-point terms was off by 0.18 eV on average (8%), and missed our mark on the changes between like reactions (0.28 eV off, or about 100% of their mean size). On those molecules ωB97M-V (7%) and CCSD(T) (5%) met our marks. The highest step of one atom's removal didn't predict the measured activation energies of eight whole etches of Si and SiO₂, and missed our mark. Three of those, all by halogens or their atoms, had a stage for which no path to a stable product was found, and the other five were off by 0.8 eV on average (about 80%). These checks, and any counts of repeated searches, are from calculations in our DFT code, another code. The quickest 26 of 28 steps that were searched afresh in both codes had the same sort of outcome, though in one a search found only a part of the path. Their r²SCAN+rVV10 barriers and other energies differed by a mean 0.018 eV (under 2%), and by at most 0.05 eV but for two reaction energies (0.13 and 0.28 eV), whose searches probably found different products. The other 2 weren't compared. RPBE has no dispersion term, so can put a state that dispersion binds, as it does a large adsorbed molecule, far too high. The methods' agreement is therefore also counted without it. A value “on a cluster” is a hybrid's on the slab, corrected to the named method on a cluster that is cut from it, and so isn't independent of that hybrid's."], "members": [{"member": "0, (*O)₃SiF, bond to *O (a back bond)", "note": "Its own record lists a doubt.", "r²SCAN+rVV10": 3.11, "CCSD(T) on a cluster": 3.71, "HSE06-D3(BJ)": 3.27, "rev-vdW-DF2": 3.0, "RPBE": 3.34, "ωB97M-V on a cluster": 3.57}, {"member": "2, (*O)SiF₃, bond to *O (a back bond)", "note": "Its own record lists a doubt.", "r²SCAN+rVV10": 3.19, "CCSD(T) on a cluster": 3.73, "HSE06-D3(BJ)": 3.35, "rev-vdW-DF2": 3.03, "RPBE": 3.11, "ωB97M-V on a cluster": 3.72}], "agreement": {"margin": 0.03, "all methods but CCSD(T) on a cluster and RPBE and ωB97M-V on a cluster": {"on_each_member's_sign": {"agree": 2, "disagree": 0}, "on_each_pair's_order": {"agree": 0, "disagree": 0, "too_close_to_tell": 1}}, "all methods": {"on_each_member's_sign": {"agree": 2, "disagree": 0}, "on_each_pair's_order": {"agree": 0, "disagree": 1}}, "HSE06-D3(BJ) against r²SCAN+rVV10": {"on_each_member's_sign": {"agree": 2, "disagree": 0}, "on_each_pair's_order": {"agree": 1, "disagree": 0}, "mean_difference": 0.16, "mean_absolute_difference_as_percent_of_the_mean_size": 5.1, "mean_absolute_difference_in_changes_between_members_as_percent_of_their_mean_size": 0.0}, "rev-vdW-DF2 against r²SCAN+rVV10": {"on_each_member's_sign": {"agree": 2, "disagree": 0}, "on_each_pair's_order": {"agree": 0, "disagree": 0, "too_close_to_tell": 1}, "mean_difference": -0.135, "mean_absolute_difference_as_percent_of_the_mean_size": 4.3, "mean_absolute_difference_in_changes_between_members_as_percent_of_their_mean_size": 62.5}, "CCSD(T) on a cluster against r²SCAN+rVV10": {"on_each_member's_sign": {"agree": 2, "disagree": 0}, "on_each_pair's_order": {"agree": 0, "disagree": 0, "too_close_to_tell": 1}, "mean_difference": 0.57, "mean_absolute_difference_as_percent_of_the_mean_size": 18.1, "mean_absolute_difference_in_changes_between_members_as_percent_of_their_mean_size": 75.0}, "RPBE against r²SCAN+rVV10": {"on_each_member's_sign": {"agree": 2, "disagree": 0}, "on_each_pair's_order": {"agree": 0, "disagree": 1}, "mean_difference": 0.075, "mean_absolute_difference_as_percent_of_the_mean_size": 4.9, "mean_absolute_difference_in_changes_between_members_as_percent_of_their_mean_size": 387.5}, "ωB97M-V on a cluster against r²SCAN+rVV10": {"on_each_member's_sign": {"agree": 2, "disagree": 0}, "on_each_pair's_order": {"agree": 1, "disagree": 0}, "mean_difference": 0.495, "mean_absolute_difference_as_percent_of_the_mean_size": 15.7, "mean_absolute_difference_in_changes_between_members_as_percent_of_their_mean_size": 87.5}}}, {"quantity": "the largest rise on the whole way from the reactants to the products, any desorption included, in eV", "methods_and_checks": ["Plane-wave PAW DFT on slabs in VASP 6.6.1, with no zero-point terms. A learned potential proposed the structures, r²SCAN+rVV10 converged them, and any other method is a single point on those. Where 17 saddles from the same search were set against experiments, mostly for small molecules on silicon and metals, r²SCAN+rVV10's energy from the gas was off by 0.38 eV on average (70% of their mean size), and too low in 16. Against seven measured activation energies of eliminations from silanes, halodisilanes and germanes in the gas, r²SCAN+rVV10 with zero-point terms was off by 0.18 eV on average (8%), and missed our mark on the changes between like reactions (0.28 eV off, or about 100% of their mean size). On those molecules ωB97M-V (7%) and CCSD(T) (5%) met our marks. The highest step of one atom's removal didn't predict the measured activation energies of eight whole etches of Si and SiO₂, and missed our mark. Three of those, all by halogens or their atoms, had a stage for which no path to a stable product was found, and the other five were off by 0.8 eV on average (about 80%). These checks, and any counts of repeated searches, are from calculations in our DFT code, another code. The quickest 26 of 28 steps that were searched afresh in both codes had the same sort of outcome, though in one a search found only a part of the path. Their r²SCAN+rVV10 barriers and other energies differed by a mean 0.018 eV (under 2%), and by at most 0.05 eV but for two reaction energies (0.13 and 0.28 eV), whose searches probably found different products. The other 2 weren't compared. RPBE has no dispersion term, so can put a state that dispersion binds, as it does a large adsorbed molecule, far too high. The methods' agreement is therefore also counted without it. A value “on a cluster” is a hybrid's on the slab, corrected to the named method on a cluster that is cut from it, and so isn't independent of that hybrid's."], "members": [{"member": "0, (*O)₃SiF, bond to *O (a back bond)", "note": "Its own record lists a doubt.", "r²SCAN+rVV10": 3.11, "CCSD(T) on a cluster": 3.71, "HSE06-D3(BJ)": 3.27, "rev-vdW-DF2": 3.0, "RPBE": 3.34, "ωB97M-V on a cluster": 3.57}, {"member": "2, (*O)SiF₃, bond to *O (a back bond)", "note": "Its own record lists a doubt.", "r²SCAN+rVV10": 3.19, "CCSD(T) on a cluster": 3.73, "HSE06-D3(BJ)": 3.35, "rev-vdW-DF2": 3.03, "RPBE": 3.11, "ωB97M-V on a cluster": 3.72}], "agreement": {"margin": 0.03, "all methods but CCSD(T) on a cluster and RPBE and ωB97M-V on a cluster": {"on_each_member's_sign": {"agree": 2, "disagree": 0}, "on_each_pair's_order": {"agree": 0, "disagree": 0, "too_close_to_tell": 1}}, "all methods": {"on_each_member's_sign": {"agree": 2, "disagree": 0}, "on_each_pair's_order": {"agree": 0, "disagree": 1}}, "HSE06-D3(BJ) against r²SCAN+rVV10": {"on_each_member's_sign": {"agree": 2, "disagree": 0}, "on_each_pair's_order": {"agree": 1, "disagree": 0}, "mean_difference": 0.16, "mean_absolute_difference_as_percent_of_the_mean_size": 5.1, "mean_absolute_difference_in_changes_between_members_as_percent_of_their_mean_size": 0.0}, "rev-vdW-DF2 against r²SCAN+rVV10": {"on_each_member's_sign": {"agree": 2, "disagree": 0}, "on_each_pair's_order": {"agree": 0, "disagree": 0, "too_close_to_tell": 1}, "mean_difference": -0.135, "mean_absolute_difference_as_percent_of_the_mean_size": 4.3, "mean_absolute_difference_in_changes_between_members_as_percent_of_their_mean_size": 62.5}, "CCSD(T) on a cluster against r²SCAN+rVV10": {"on_each_member's_sign": {"agree": 2, "disagree": 0}, "on_each_pair's_order": {"agree": 0, "disagree": 0, "too_close_to_tell": 1}, "mean_difference": 0.57, "mean_absolute_difference_as_percent_of_the_mean_size": 18.1, "mean_absolute_difference_in_changes_between_members_as_percent_of_their_mean_size": 75.0}, "RPBE against r²SCAN+rVV10": {"on_each_member's_sign": {"agree": 2, "disagree": 0}, "on_each_pair's_order": {"agree": 0, "disagree": 1}, "mean_difference": 0.075, "mean_absolute_difference_as_percent_of_the_mean_size": 4.9, "mean_absolute_difference_in_changes_between_members_as_percent_of_their_mean_size": 387.5}, "ωB97M-V on a cluster against r²SCAN+rVV10": {"on_each_member's_sign": {"agree": 2, "disagree": 0}, "on_each_pair's_order": {"agree": 1, "disagree": 0}, "mean_difference": 0.495, "mean_absolute_difference_as_percent_of_the_mean_size": 15.7, "mean_absolute_difference_in_changes_between_members_as_percent_of_their_mean_size": 87.5}}}, {"quantity": "the saddle's energy from the gas, in eV", "methods_and_checks": ["Plane-wave PAW DFT on slabs in VASP 6.6.1, with no zero-point terms. A learned potential proposed the structures, r²SCAN+rVV10 converged them, and any other method is a single point on those. Where 17 saddles from the same search were set against experiments, mostly for small molecules on silicon and metals, r²SCAN+rVV10's energy from the gas was off by 0.38 eV on average (70% of their mean size), and too low in 16. Against seven measured activation energies of eliminations from silanes, halodisilanes and germanes in the gas, r²SCAN+rVV10 with zero-point terms was off by 0.18 eV on average (8%), and missed our mark on the changes between like reactions (0.28 eV off, or about 100% of their mean size). On those molecules ωB97M-V (7%) and CCSD(T) (5%) met our marks. The highest step of one atom's removal didn't predict the measured activation energies of eight whole etches of Si and SiO₂, and missed our mark. Three of those, all by halogens or their atoms, had a stage for which no path to a stable product was found, and the other five were off by 0.8 eV on average (about 80%). These checks, and any counts of repeated searches, are from calculations in our DFT code, another code. The quickest 26 of 28 steps that were searched afresh in both codes had the same sort of outcome, though in one a search found only a part of the path. Their r²SCAN+rVV10 barriers and other energies differed by a mean 0.018 eV (under 2%), and by at most 0.05 eV but for two reaction energies (0.13 and 0.28 eV), whose searches probably found different products. The other 2 weren't compared. RPBE has no dispersion term, so can put a state that dispersion binds, as it does a large adsorbed molecule, far too high. The methods' agreement is therefore also counted without it. A value “on a cluster” is a hybrid's on the slab, corrected to the named method on a cluster that is cut from it, and so isn't independent of that hybrid's."], "members": [{"member": "0, (*O)₃SiF, bond to *O (a back bond)", "note": "Its own record lists a doubt.", "r²SCAN+rVV10": 2.53, "CCSD(T) on a cluster": 3.19, "HSE06-D3(BJ)": 2.8, "rev-vdW-DF2": 2.39, "RPBE": 3.15, "ωB97M-V on a cluster": 3.1}, {"member": "2, (*O)SiF₃, bond to *O (a back bond)", "note": "Its own record lists a doubt.", "r²SCAN+rVV10": 2.65, "CCSD(T) on a cluster": 3.29, "HSE06-D3(BJ)": 2.95, "rev-vdW-DF2": 2.47, "RPBE": 2.98, "ωB97M-V on a cluster": 3.31}], "agreement": {"margin": 0.03, "all methods but CCSD(T) on a cluster and RPBE and ωB97M-V on a cluster": {"on_each_member's_sign": {"agree": 2, "disagree": 0}, "on_each_pair's_order": {"agree": 1, "disagree": 0}}, "all methods": {"on_each_member's_sign": {"agree": 2, "disagree": 0}, "on_each_pair's_order": {"agree": 0, "disagree": 1}}, "HSE06-D3(BJ) against r²SCAN+rVV10": {"on_each_member's_sign": {"agree": 2, "disagree": 0}, "on_each_pair's_order": {"agree": 1, "disagree": 0}, "mean_difference": 0.285, "mean_absolute_difference_as_percent_of_the_mean_size": 11.0, "mean_absolute_difference_in_changes_between_members_as_percent_of_their_mean_size": 25.0}, "rev-vdW-DF2 against r²SCAN+rVV10": {"on_each_member's_sign": {"agree": 2, "disagree": 0}, "on_each_pair's_order": {"agree": 1, "disagree": 0}, "mean_difference": -0.16, "mean_absolute_difference_as_percent_of_the_mean_size": 6.2, "mean_absolute_difference_in_changes_between_members_as_percent_of_their_mean_size": 33.3}, "CCSD(T) on a cluster against r²SCAN+rVV10": {"on_each_member's_sign": {"agree": 2, "disagree": 0}, "on_each_pair's_order": {"agree": 1, "disagree": 0}, "mean_difference": 0.65, "mean_absolute_difference_as_percent_of_the_mean_size": 25.1, "mean_absolute_difference_in_changes_between_members_as_percent_of_their_mean_size": 16.7}, "RPBE against r²SCAN+rVV10": {"on_each_member's_sign": {"agree": 2, "disagree": 0}, "on_each_pair's_order": {"agree": 0, "disagree": 1}, "mean_difference": 0.475, "mean_absolute_difference_as_percent_of_the_mean_size": 18.3, "mean_absolute_difference_in_changes_between_members_as_percent_of_their_mean_size": 241.7}, "ωB97M-V on a cluster against r²SCAN+rVV10": {"on_each_member's_sign": {"agree": 2, "disagree": 0}, "on_each_pair's_order": {"agree": 1, "disagree": 0}, "mean_difference": 0.615, "mean_absolute_difference_as_percent_of_the_mean_size": 23.7, "mean_absolute_difference_in_changes_between_members_as_percent_of_their_mean_size": 75.0}}}, {"quantity": "the adsorption energy, in eV", "methods_and_checks": ["Plane-wave PAW DFT on slabs in VASP 6.6.1, with no zero-point terms. A learned potential proposed the structures, r²SCAN+rVV10 converged them, and any other method is a single point on those. Where 17 saddles from the same search were set against experiments, mostly for small molecules on silicon and metals, r²SCAN+rVV10's energy from the gas was off by 0.38 eV on average (70% of their mean size), and too low in 16. Against seven measured activation energies of eliminations from silanes, halodisilanes and germanes in the gas, r²SCAN+rVV10 with zero-point terms was off by 0.18 eV on average (8%), and missed our mark on the changes between like reactions (0.28 eV off, or about 100% of their mean size). On those molecules ωB97M-V (7%) and CCSD(T) (5%) met our marks. The highest step of one atom's removal didn't predict the measured activation energies of eight whole etches of Si and SiO₂, and missed our mark. Three of those, all by halogens or their atoms, had a stage for which no path to a stable product was found, and the other five were off by 0.8 eV on average (about 80%). These checks, and any counts of repeated searches, are from calculations in our DFT code, another code. The quickest 26 of 28 steps that were searched afresh in both codes had the same sort of outcome, though in one a search found only a part of the path. Their r²SCAN+rVV10 barriers and other energies differed by a mean 0.018 eV (under 2%), and by at most 0.05 eV but for two reaction energies (0.13 and 0.28 eV), whose searches probably found different products. The other 2 weren't compared. RPBE has no dispersion term, so can put a state that dispersion binds, as it does a large adsorbed molecule, far too high. The methods' agreement is therefore also counted without it. A value “on a cluster” is a hybrid's on the slab, corrected to the named method on a cluster that is cut from it, and so isn't independent of that hybrid's."], "members": [{"member": "0, (*O)₃SiF, bond to *O (a back bond)", "note": "Its own record lists a doubt.", "r²SCAN+rVV10": -0.58, "CCSD(T) on a cluster": -0.52, "HSE06-D3(BJ)": -0.47, "rev-vdW-DF2": -0.61, "RPBE": -0.19, "ωB97M-V on a cluster": -0.47}, {"member": "2, (*O)SiF₃, bond to *O (a back bond)", "note": "Its own record lists a doubt.", "r²SCAN+rVV10": -0.55, "CCSD(T) on a cluster": -0.45, "HSE06-D3(BJ)": -0.4, "rev-vdW-DF2": -0.56, "RPBE": -0.13, "ωB97M-V on a cluster": -0.41}], "agreement": {"margin": 0.03, "all methods but CCSD(T) on a cluster and RPBE and ωB97M-V on a cluster": {"on_each_member's_sign": {"agree": 2, "disagree": 0}, "on_each_pair's_order": {"agree": 0, "disagree": 0, "too_close_to_tell": 1}}, "all methods": {"on_each_member's_sign": {"agree": 2, "disagree": 0}, "on_each_pair's_order": {"agree": 0, "disagree": 0, "too_close_to_tell": 1}}, "HSE06-D3(BJ) against r²SCAN+rVV10": {"on_each_member's_sign": {"agree": 2, "disagree": 0}, "on_each_pair's_order": {"agree": 0, "disagree": 0, "too_close_to_tell": 1}, "mean_difference": 0.13, "mean_absolute_difference_as_percent_of_the_mean_size": 23.0, "mean_absolute_difference_in_changes_between_members_as_percent_of_their_mean_size": null}, "rev-vdW-DF2 against r²SCAN+rVV10": {"on_each_member's_sign": {"agree": 2, "disagree": 0}, "on_each_pair's_order": {"agree": 0, "disagree": 0, "too_close_to_tell": 1}, "mean_difference": -0.02, "mean_absolute_difference_as_percent_of_the_mean_size": 3.5, "mean_absolute_difference_in_changes_between_members_as_percent_of_their_mean_size": null}, "CCSD(T) on a cluster against r²SCAN+rVV10": {"on_each_member's_sign": {"agree": 2, "disagree": 0}, "on_each_pair's_order": {"agree": 0, "disagree": 0, "too_close_to_tell": 1}, "mean_difference": 0.08, "mean_absolute_difference_as_percent_of_the_mean_size": 14.2, "mean_absolute_difference_in_changes_between_members_as_percent_of_their_mean_size": null}, "RPBE against r²SCAN+rVV10": {"on_each_member's_sign": {"agree": 2, "disagree": 0}, "on_each_pair's_order": {"agree": 0, "disagree": 0, "too_close_to_tell": 1}, "mean_difference": 0.405, "mean_absolute_difference_as_percent_of_the_mean_size": 71.7, "mean_absolute_difference_in_changes_between_members_as_percent_of_their_mean_size": null}, "ωB97M-V on a cluster against r²SCAN+rVV10": {"on_each_member's_sign": {"agree": 2, "disagree": 0}, "on_each_pair's_order": {"agree": 0, "disagree": 0, "too_close_to_tell": 1}, "mean_difference": 0.125, "mean_absolute_difference_as_percent_of_the_mean_size": 22.1, "mean_absolute_difference_in_changes_between_members_as_percent_of_their_mean_size": null}}}, {"quantity": "the reaction energy, in eV", "methods_and_checks": ["Plane-wave PAW DFT on slabs in VASP 6.6.1, with no zero-point terms. A learned potential proposed the structures, r²SCAN+rVV10 converged them, and any other method is a single point on those. Where 17 saddles from the same search were set against experiments, mostly for small molecules on silicon and metals, r²SCAN+rVV10's energy from the gas was off by 0.38 eV on average (70% of their mean size), and too low in 16. Against seven measured activation energies of eliminations from silanes, halodisilanes and germanes in the gas, r²SCAN+rVV10 with zero-point terms was off by 0.18 eV on average (8%), and missed our mark on the changes between like reactions (0.28 eV off, or about 100% of their mean size). On those molecules ωB97M-V (7%) and CCSD(T) (5%) met our marks. The highest step of one atom's removal didn't predict the measured activation energies of eight whole etches of Si and SiO₂, and missed our mark. Three of those, all by halogens or their atoms, had a stage for which no path to a stable product was found, and the other five were off by 0.8 eV on average (about 80%). These checks, and any counts of repeated searches, are from calculations in our DFT code, another code. The quickest 26 of 28 steps that were searched afresh in both codes had the same sort of outcome, though in one a search found only a part of the path. Their r²SCAN+rVV10 barriers and other energies differed by a mean 0.018 eV (under 2%), and by at most 0.05 eV but for two reaction energies (0.13 and 0.28 eV), whose searches probably found different products. The other 2 weren't compared. RPBE has no dispersion term, so can put a state that dispersion binds, as it does a large adsorbed molecule, far too high. The methods' agreement is therefore also counted without it. A value “on a cluster” is a hybrid's on the slab, corrected to the named method on a cluster that is cut from it, and so isn't independent of that hybrid's."], "members": [{"member": "0, (*O)₃SiF, bond to *O (a back bond)", "note": "Its own record lists a doubt.", "r²SCAN+rVV10": 1.53, "CCSD(T) on a cluster": 1.8, "HSE06-D3(BJ)": 1.7, "rev-vdW-DF2": 1.59, "RPBE": 2.51, "ωB97M-V on a cluster": 1.69}, {"member": "2, (*O)SiF₃, bond to *O (a back bond)", "note": "Its own record lists a doubt.", "r²SCAN+rVV10": 1.52, "CCSD(T) on a cluster": 1.63, "HSE06-D3(BJ)": 1.56, "rev-vdW-DF2": 1.43, "RPBE": 1.2, "ωB97M-V on a cluster": 1.57}], "agreement": {"margin": 0.03, "all methods but CCSD(T) on a cluster and RPBE and ωB97M-V on a cluster": {"on_each_member's_sign": {"agree": 2, "disagree": 0}, "on_each_pair's_order": {"agree": 0, "disagree": 0, "too_close_to_tell": 1}}, "all methods": {"on_each_member's_sign": {"agree": 2, "disagree": 0}, "on_each_pair's_order": {"agree": 0, "disagree": 0, "too_close_to_tell": 1}}, "HSE06-D3(BJ) against r²SCAN+rVV10": {"on_each_member's_sign": {"agree": 2, "disagree": 0}, "on_each_pair's_order": {"agree": 0, "disagree": 0, "too_close_to_tell": 1}, "mean_difference": 0.105, "mean_absolute_difference_as_percent_of_the_mean_size": 6.9, "mean_absolute_difference_in_changes_between_members_as_percent_of_their_mean_size": null}, "rev-vdW-DF2 against r²SCAN+rVV10": {"on_each_member's_sign": {"agree": 2, "disagree": 0}, "on_each_pair's_order": {"agree": 0, "disagree": 0, "too_close_to_tell": 1}, "mean_difference": -0.015, "mean_absolute_difference_as_percent_of_the_mean_size": 4.9, "mean_absolute_difference_in_changes_between_members_as_percent_of_their_mean_size": null}, "CCSD(T) on a cluster against r²SCAN+rVV10": {"on_each_member's_sign": {"agree": 2, "disagree": 0}, "on_each_pair's_order": {"agree": 0, "disagree": 0, "too_close_to_tell": 1}, "mean_difference": 0.19, "mean_absolute_difference_as_percent_of_the_mean_size": 12.5, "mean_absolute_difference_in_changes_between_members_as_percent_of_their_mean_size": null}, "RPBE against r²SCAN+rVV10": {"on_each_member's_sign": {"agree": 2, "disagree": 0}, "on_each_pair's_order": {"agree": 0, "disagree": 0, "too_close_to_tell": 1}, "mean_difference": 0.33, "mean_absolute_difference_as_percent_of_the_mean_size": 42.6, "mean_absolute_difference_in_changes_between_members_as_percent_of_their_mean_size": null}, "ωB97M-V on a cluster against r²SCAN+rVV10": {"on_each_member's_sign": {"agree": 2, "disagree": 0}, "on_each_pair's_order": {"agree": 0, "disagree": 0, "too_close_to_tell": 1}, "mean_difference": 0.105, "mean_absolute_difference_as_percent_of_the_mean_size": 6.9, "mean_absolute_difference_in_changes_between_members_as_percent_of_their_mean_size": null}}}]}